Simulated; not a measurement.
{"property": "capture of carriers at a defect's level", "host": "α-Al₂O₃", "formula": "Al2O3", "space_group": "R-3c", "defect": "C on a site of O next to Y on a site of Al", "symbol": "C_O–Y_Al", "level": "(0/-1)", "series": ["Capture at the levels of C_O–Y_Al in α-Al₂O₃", "Capture at the (0/-1) level of C_O in α-Al₂O₃, alone and with a neighbouring defect", "Capture at the (0/-1) level of Y_Al in α-Al₂O₃, alone and with a neighbouring defect"], "method": "Every value is calculated by DFT, and not measured, in our plane-wave PAW DFT code. Each is under its method's name: the screened hybrid HSE06; DD-r²SCAN, which is r²SCAN with a share of 1/ε∞ = 0.322 of unscreened exact exchange; the middle-range hybrid HISS; or plain r²SCAN, whose gap is too narrow. The cell has 190 sites, on r²SCAN's lattice, with one mean-value k-point and smooth cutoffs centred on 510 eV (HSE06 and HISS) and 540 eV (DD-r²SCAN and r²SCAN). Each charge's start came from a search of many sites, shapes and spins in r²SCAN and HSE06, on an earlier build. HSE06 relaxed those starts. To find two states that a downhill path joins, one charge's structure is then given the other charge and relaxed. Each method relaxed both states at those spins, and followed each along the line through the minima, with closed shells kept unpolarised. Lower electronic states were searched for at both minima's structures, and not at the other points. The points take a looser SCF tolerance than the default, which moved a test's energy by under 0.2 meV. Where the carrier leaves its orbital on the defect, the difference of the two curves is extended as a straight line. Levels have Kumagai and Oba's correction (Phys. Rev. B 89, 195205), and count from that method's own band edges. The ions beyond the cell are added, as a second vibration that a point charge displaces, to the relaxation energies, Huang–Rhys factors, light, barriers and cross-sections. Cross-sections follow Alkauskas, Yan and Van de Walle (Phys. Rev. B 90, 075202), on each method's anharmonic curves. All take HSE06's electron–phonon coupling with the bands within 26 meV of the edge, uncorrected for the cell's charge, and a point charge's Sommerfeld factor at HSE06's harmonic mean mass. That analysis is by our own code. There is no spin–orbit coupling, dispersion term, vibrational entropy or narrowing of the gap by vibrations.", "lab_check": {"result": "This kind missed most of the marks that were set before it was compared with measurements. Only its levels passed. The figures are HSE06's, mostly for Si, Ge and GaN, and no gate oxide or silicon nitride was checked.", "levels": "Passed in HSE06 and DD-r²SCAN, and missed in the other two. 55 of 57 were found, and missed by 0.13 eV on average (10% of the gap), and by up to 0.67. DD-r²SCAN's missed by 0.13, HISS's by 0.18 and r²SCAN's by 0.28. Differences within a host missed by 0.14 eV, which is 90% of their mean size, though those over 0.2 eV had the right sign in 93% of pairs. The only three in oxides (Ga₂O₃ and ZnO) were all about 0.4 eV too shallow (34 to 71% of their depth). HSE06's gaps of GaN and AlN are 8% too narrow, and the other hybrids' 5 to 16% too wide. Oxides' gaps may be further off.", "relaxation_energies": "Missed. 20 were too large by 0.17 eV on average (53% of the measured mean), as an offset and not a factor, and the other hybrids' were larger still. In GaN about 0.07 eV of that comes from how the measured ones are defined. Changes within a host were good to 28%, and those over 0.1 eV had the right sign in 96% of pairs. Ten phonon energies were 37% too low, largely as they leave out the ions beyond the cell.", "light": "Missed. All 16 energies were too low, by 0.45 eV on average (17%; DD-r²SCAN's missed by 12% and HISS's by 11%) and by up to 1.3 in ZnO, though changes over 0.2 eV within a host all had the right sign. Ten widths in GaN were within 11% on average, but their order was unreliable.", "cross_sections": "Missed badly. 30 of 44 got a value. The 16 that release under three times their relaxation energy were off by a median factor of 10, and by up to 10⁵. The other 14 were off by a median factor of about 6,000, and by up to 10¹⁰ or more, nearly all too low, as were all 7 at attractive centres.", "barriers": "Missed. The cross-sections' own had a value for only 11, which missed by 0.02 eV on average, or as much as their size. Of the 16 classical barriers on the curves, 8 were under 0.1 eV, and the rest were 0.12 to 2.3 eV. So a high barrier or a small cross-section here doesn't show that the real capture is slow."}, "known_error": "A random sample, of 69 levels of 25 defects, was repeated in HSE06 in a cell about twice as large, at one k-point. In gaps over 2 eV the levels moved by 0.3% of the gap on average, the relaxation energies by 1.5% of their mean and the barriers by 5% of theirs. In narrower gaps those were 1.3%, 7% and 27%, the last mostly in a few cases. Cross-sections typically moved under twofold, but at worst by over 10⁵ (in Ge). By the later, fuller set of those repeats, about one in nine distances between the minima, and one in seven Huang–Rhys factors, moved by 10% or more. Searching 26 crossings in all coordinates changed their barriers by about 20% of their mean, and lowered 5 by over 0.1 eV. In a small cell, VASP's HSE06 repeated 172 sums of the two relaxation energies to 0.3% of their mean in the wider gaps, and to 0.5% in the narrower. In one more it ended in another electronic state, and was 55% higher. A barrier that rests on an extended curve is rough. Searching 61 defects again, with three times the random moves, found a lower state at 7 of their 183 stable charges (4%).", "definitions": "Q is the mass-weighted distance along the straight line from the higher charge's minimum (x = 0) to the lower's (x = 1). A charge's relaxation energy is its energy at the other's structure above its own minimum. Its phonon energy is from the cell's curvature along Q about that minimum, and its Huang–Rhys factor counts the phonons in its relaxation. A barrier on the curves is the least classical energy at which the two states meet, with the carrier at its band's edge. Tunnelling or a crossing off the line can make a real activation energy far lower, and a repulsive centre's field adds to it. Marcus's is (released − λ)²/4λ, for the mean relaxation energy λ, where the two are within twofold. A capture is inverted if it releases more than the final charge's relaxation energy. Light's energies are vertical ones, between the level and that band's edge. They're given where they lie in the gap and both charges keep the carrier on the defect, and don't show that it glows. A width is at half height, for a Gaussian. It takes one vibration along the line for all those in the cell, and so is narrower than they would give wherever soft and stiff ones both take part. A cross-section is for direct capture by many phonons alone, into one final structure, and is the coefficient over √(3kT/m), with the density-of-states mass. It leaves out capture through excited or hydrogen-like states, other vibrations, Auger capture and light, so a real one can be far larger. The carrier is taken to be in its band, though many oxides trap holes by themselves. A host's atom between the sites, with an empty site beside it, has sometimes just swung aside by about 1 Å, with its bonds whole. A small v is a vacancy.", "notes_with_values_in_HSE06_unless_they_name_another_method": ["Some of these results are doubtful; see the notes after them."], "band_gap_eV": {"HSE06": 8.11, "DD-r²SCAN": 10.15, "HISS": 9.45, "r²SCAN": 7.15}, "level_above_valence_band_eV": {"HSE06": 3.91, "DD-r²SCAN": 5.07, "HISS": 4.61, "r²SCAN": 3.18}, "distance_between_the_minima_u½Å": {"HSE06": 2.0, "DD-r²SCAN": 2.03, "HISS": 2.01, "r²SCAN": 2.04}, "longest_move_of_an_atom_Å": {"HSE06": 0.16, "DD-r²SCAN": 0.16, "HISS": 0.15, "r²SCAN": 0.16}, "part_of_each_relaxation_energy_from_ions_beyond_the_cell_eV": 0.39, "states": [{"charge": 0, "net_spin_μB": 2, "structure_in_HSE06": "One C lies on a 4-fold site of O, with 3 Al at 1.93 to 2.10 Å and 1 Y at 2.35 Å. Those two atoms are 2.35 Å apart.", "relaxation_energy_eV": {"HSE06": 1.36, "DD-r²SCAN": 1.45, "HISS": 1.46, "r²SCAN": 1.31}, "phonon_energy_meV": {"HSE06": 45, "DD-r²SCAN": 46, "HISS": 47, "r²SCAN": 43}, "Huang_Rhys_factor": {"HSE06": 25.0, "DD-r²SCAN": 27.0, "HISS": 26.0, "r²SCAN": 25.0}}, {"charge": -1, "net_spin_μB": 1, "structure_in_HSE06": "One C lies on a 4-fold site of O, with 3 Al at 1.89 to 1.96 Å and 1 Y at 2.21 Å. One Y lies on a 6-fold site of Al, with 5 O at 2.07 to 2.29 Å and 1 C at 2.21 Å. Those two atoms are 2.21 Å apart.", "relaxation_energy_eV": {"HSE06": 1.41, "DD-r²SCAN": 1.49, "HISS": 1.5, "r²SCAN": 1.38}, "phonon_energy_meV": {"HSE06": 47, "DD-r²SCAN": 48, "HISS": 49, "r²SCAN": 46}, "Huang_Rhys_factor": {"HSE06": 25.0, "DD-r²SCAN": 26.0, "HISS": 26.0, "r²SCAN": 25.0}}], "electron_capture": {"reaction": "C_O–Y_Al(0) + e⁻ → C_O–Y_Al(-1)", "centre": "neutral", "energy_released_eV": {"HSE06": 4.2, "DD-r²SCAN": 5.08, "HISS": 4.83, "r²SCAN": 3.97}, "barrier_rests_on_an_extended_curve_in": "DD-r²SCAN", "Marcus's_barrier_eV": {"HSE06": 1.43, "DD-r²SCAN": 2.22, "HISS": 1.91, "r²SCAN": 1.28}, "emitted_light_eV": {"HSE06": 2.79, "DD-r²SCAN": 3.59, "HISS": 3.34, "r²SCAN": 2.59}, "its_width_at_0_K_eV": {"HSE06": 0.7, "DD-r²SCAN": 0.72, "HISS": 0.72, "r²SCAN": 0.69}, "absorbed_light_that_frees_the_carrier_eV": {"HSE06": 5.56, "DD-r²SCAN": 6.53, "HISS": 6.29, "r²SCAN": 5.28}, "doubts_on_the_cross_section": "The coupling along the line is very weak, as it is where symmetry forbids it, so other vibrations, or a band just past the edge, may carry the capture.", "direct_multiphonon_cross_section_at_300_K_cm²": {"HSE06": "under 1e-24", "DD-r²SCAN": "under 1e-24", "HISS": "under 1e-24", "r²SCAN": "under 1e-24"}, "in_HSE06": {"coupling_eV_per_u½Å": 0.0037, "coupling_taken_at": "C_O–Y_Al(-1)", "Sommerfeld_factor_at_300_K": 1.0}}, "hole_capture": {"reaction": "C_O–Y_Al(-1) + h⁺ → C_O–Y_Al(0)", "centre": "attractive", "energy_released_eV": {"HSE06": 3.91, "DD-r²SCAN": 5.07, "HISS": 4.61, "r²SCAN": 3.18}, "barrier_rests_on_an_extended_curve_in": "HSE06, DD-r²SCAN and HISS", "barrier_on_the_curves_eV": {"DD-r²SCAN": "over 2.5"}, "Marcus's_barrier_eV": {"HSE06": 1.15, "DD-r²SCAN": 2.2, "HISS": 1.66, "r²SCAN": 0.63}, "emitted_light_eV": {"HSE06": 2.55, "DD-r²SCAN": 3.62, "HISS": 3.16, "r²SCAN": 1.87}, "its_width_at_0_K_eV": {"HSE06": 0.68, "DD-r²SCAN": 0.71, "HISS": 0.71, "r²SCAN": 0.67}, "absorbed_light_that_frees_the_carrier_eV": {"HSE06": 5.32, "DD-r²SCAN": 6.56, "HISS": 6.11, "r²SCAN": 4.56}, "doubts_on_the_cross_section": "An attractive centre often captures much faster through its hydrogen-like states.", "direct_multiphonon_cross_section_at_300_K_cm²": {"HSE06": 3.2e-24, "DD-r²SCAN": "under 1e-24", "HISS": "under 1e-24", "r²SCAN": 1.7e-20}, "in_HSE06": {"coupling_eV_per_u½Å": 0.0071, "coupling_taken_at": "C_O–Y_Al(0)", "Sommerfeld_factor_at_300_K": 15.0, "coefficient_at_300_K_cm³_per_s": 2.5e-17, "cross_section_cm²": {"150 K": 1.3e-24, "450 K": 1.9e-23}, "its_activation_energy_near_300_K_eV": 0.08}}, "agreement_between_methods": {"the_level_lies": {"in the gap's lower half": "HSE06, DD-r²SCAN, HISS and r²SCAN"}, "the_lower_barrier_on_the_curves_is": {"neither, within 0.05 eV or both too high": "HSE06", "the electron's": "DD-r²SCAN and HISS", "the hole's": "r²SCAN"}, "the_electron's_capture_is": {"inverted": "HSE06, DD-r²SCAN, HISS and r²SCAN"}, "the_hole's_capture_is": {"inverted": "HSE06, DD-r²SCAN, HISS and r²SCAN"}, "range_of_λ_among_the_hybrids_as_percent_of_its_mean": 6}, "atoms_in_HSE06": {"orbital_that_takes_the_carrier": "By Löwdin's projections at x = 0.5 and one k-point, which can make like atoms differ, it has 61% on C1 (mostly p), 6% on Y1 (mostly d) and 5% on Al2 (mostly p), and 1% on the half of the atoms that is furthest from the defect.", "bonds_and_near_distances_that_change_most_Å_from_0_to_-1": ["O9–Y1 3.107 → 3.282", "O7–Y1 3.081 → 3.249", "C1–Y1 2.347 → 2.206", "O8–Y1 3.091 → 3.232", "Al3–C1 2.101 → 1.964", "O6–Al2 1.981 → 2.074"], "columns": "atom | place at x = 0, in Å from the defect's middle | move to x = 1, in Å | moments at x = 0 and 1, in μB | Bader charges likewise", "nearest_atoms": ["C1 | -0.37 0.71 -0.86 | 0.02 -0.07 -0.05 | 1.19 0.58 | -1.60 -2.19", "Y1 | 0.37 -0.71 0.86 | -0.01 0.03 -0.15 | 0.14 0.12 | 2.17 2.12", "Al1 | 0.44 2.17 0.12 | -0.06 -0.05 -0.06 | 0.07 0.04 | 2.56 2.54", "Al2 | -2.13 0.59 -1.71 | 0.03 0.05 0.09 | 0.10 0.04 | 2.56 2.54", "O1 | 1.26 1.04 1.48 | -0.01 -0.02 0.01 | 0.00 0.00 | -1.66 -1.66", "O2 | 1.42 -2.40 1.41 | 0.00 0.03 0.01 | 0.01 0.01 | -1.65 -1.66", "O3 | -1.62 -0.85 1.40 | 0.02 -0.02 0.03 | 0.01 0.01 | -1.65 -1.67", "Al3 | 0.30 -0.81 -2.15 | -0.01 0.04 0.03 | 0.10 0.04 | 2.57 2.55", "O4 | 1.85 -0.80 -0.86 | 0.11 -0.07 -0.02 | 0.05 0.00 | -1.66 -1.68", "O6 | -1.34 -0.67 -3.03 | 0.00 -0.01 -0.01 | 0.00 0.00 | -1.73 -1.73", "O7 | 1.97 -0.65 3.49 | 0.01 0.00 0.03 | 0.00 0.00 | -1.72 -1.73", "O8 | -0.56 0.60 3.49 | -0.01 0.01 0.02 | 0.00 0.00 | -1.72 -1.73", "O9 | -0.38 -2.21 3.47 | 0.00 -0.01 0.03 | 0.00 0.00 | -1.72 -1.73"]}, "curves_in_HSE06": {"columns": "x | Q in u½Å | the cell's energy in eV above its own minimum, of C_O–Y_Al(0) | of C_O–Y_Al(-1). Brackets mark a point that the curve leaves out, as one charge's electrons are changing their state there or before it, and a dash one that wasn't obtained.", "points": ["-1.67 | -3.35 | 2.597 | (6.556)", "-1.22 | -2.45 | 1.398 | 4.676", "-0.80 | -1.60 | 0.598 | 3.139", "-0.38 | -0.77 | 0.138 | 1.900", "0.00 | 0.00 | 0.000 | 1.014", "0.25 | 0.50 | 0.060 | 0.577", "0.50 | 1.00 | 0.240 | 0.260", "0.75 | 1.50 | 0.542 | 0.066", "1.00 | 2.00 | 0.966 | 0.000", "1.37 | 2.74 | 1.805 | 0.145", "1.74 | 3.49 | 2.926 | 0.608", "2.12 | 4.24 | (4.286) | 1.409", "2.50 | 5.01 | – | 2.611"]}, "host_crystal": {"primitive_cell_Å": ["-4.7596 0.0000 0.0000", "2.3798 -4.1219 0.0000", "-2.3798 1.3740 4.3321"], "supercell_matrix": [[-2, -3, -1], [0, 2, -1], [3, 0, -1]], "nearest_image_Å": 12.7, "means_over_directions_in_r²SCAN": {"optical_permittivity": 3.1, "static_permittivity": 10.1, "mean_longitudinal_optical_phonon_meV": 108}, "masses_of_one_band_and_valley_in_HSE06": {"electron": {"density_of_states": 0.38, "harmonic_mean": 0.38}, "hole": {"density_of_states": 2.1, "harmonic_mean": 0.9}}}, "notes_on_the_results": {"notes_with_values_in_HSE06_unless_they_name_another_method": ["At the other charge's structure C_O–Y_Al(0) has a lower electronic state than the one whose values are given: by 0.05 eV in HSE06 (net spin 0 μB) and 0.08 eV in r²SCAN (net spin 0 μB)."]}, "run_times": ["HSE06 relaxation and search for lower electronic states in our DFT code, 3 runs (190 atoms): 25 to 38 s each on one H100.", "HSE06 in our DFT code: both charges' relaxations, the points of both curves, and the searches for lower electronic states (190 atoms): 226 s on one H100.", "HSE06 relaxation of the perfect supercell, and band edges in the primitive cell, in our DFT code (190 atoms): 22 s on one H200.", "HSE06 electron–phonon couplings with the band edges in our DFT code (190 atoms): 140 s on one H100.", "DD-r²SCAN in our DFT code: both charges' relaxations, the points of both curves, and the searches for lower electronic states (190 atoms): 370 s on one H100.", "DD-r²SCAN relaxation of the perfect supercell, and band edges in the primitive cell, in our DFT code (190 atoms): 14 s on one H200.", "HISS in our DFT code: both charges' relaxations, the points of both curves, and the searches for lower electronic states (190 atoms): 302 s on one H100.", "HISS relaxation of the perfect supercell, and band edges in the primitive cell, in our DFT code (190 atoms): 28 s on one H200.", "r²SCAN in our DFT code: both charges' relaxations, the points of both curves, and the searches for lower electronic states (190 atoms): 1,178 s on 32 vCPUs (AMD EPYC 9755).", "r²SCAN relaxation of the perfect supercell, and band edges in the primitive cell, in our DFT code (190 atoms): 12 s on 32 vCPUs (AMD EPYC)."]}